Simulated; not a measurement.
{"formula": "Rb2PaCl4F2", "space_group": "C2/m", "property": "magnetic ordering temperature, exchange couplings and magnons", "method": {"name": "r²SCAN+rVV10 fit to collinear orders' energies, with a classical Monte Carlo", "program": "The DFT code and UppASD 6.0.2", "known_error": "Our tests had too few crystals with such spins to give its error."}, "notes": ["These values belong to the calculated collinear order, which may well not be the real one, and another order would have others.", "The couplings are from the energies of collinear orders, with the relaxed crystal held. 16 runs were made, in cells of up to 36 atoms. The k-meshes have 12 to 24 points.", "The Curie–Weiss temperature is much rougher than an ordering temperature, and can have the wrong sign where couplings compete.", "With the same couplings, quantum spins S would have mean-field and Curie–Weiss temperatures (S + 1)/S times as large as these classical ones.", "The remaining notes are on the crystal's structure and ground state.", "Few compounds of Pa have been made, so a missing competing phase is likelier than usual.", "A partly filled 5f shell has several states in r²SCAN, and a calculation can end in one that is up to 0.1 eV per atom above the lowest, with another gap and another ranking of the magnetic orders.", "r²SCAN puts the filled 5f levels of protactinium too high and the empty ones too low, so the real gap may be much wider than r²SCAN's, as it was by 1.5 to 2 eV in our tests of three dioxides.", "With spin–orbit coupling a gap in r²SCAN+rVV10 is usually too narrow, so it needn't be nearer the real one than the gap without.", "r²SCAN+rVV10 can choose the wrong magnetic order, or give one to a crystal that really has none."], "caution": "Some of these results are doubtful; see the notes after them.", "structure": {"cell": {"a": 11.507, "b": 7.558, "c": 5.594, "beta": 100.09}, "sites": [["Rb", "4i", 0.3358, 0, 0.683], ["Pa", "2a", 0, 0, 0], ["Cl", "8j", 0.1065, 0.2595, 0.789], ["F", "4i", 0.1441, 0, 0.2916]], "relaxed_in": "r²SCAN+rVV10", "starting_structure": "a calculated one from the Alexandria database"}, "values": {"curie_temperature_K": null}, "ground_state": {"method": "r²SCAN+rVV10", "program": "dft", "energy_above_hull_meV_per_atom": 18, "magnetic_order": "ferromagnetic", "kind_of_order_is_decided_in_this_method": false}, "notes_on_the_results": {"notes": ["Because of the f moments of Pa, none of the figures below is given as a value.", "They are fitted to E = −Σ J e·e over pairs of unit vectors, so a positive J favours parallel spins. There are 5 couplings, out to 9.4 Å, which take in those of longer bonds. The fit misses the energies by 0.00 meV per spin, where those energies span 0.04 meV per spin. The spins are Pa 1.0 μB, by the orders' net moments. Spin–orbit coupling is left out, and the functional describes the f moments of Pa badly, so what follows may be far from the truth.", "The chief couplings in meV, each with the first atom's number of such neighbours: Pa–Pa 0.00 (2 at 5.59 Å), 0.00 (4 at 6.88 Å), −0.01 (2 at 7.56 Å), 0.00 (4 at 8.21 Å), 0.00 (4 at 9.40 Å).", "All of one atom's couplings add up to: Pa −0.01 meV.", "Cooled in UppASD, the model ends in a spiral with a period of about 16 Å, 0.02 meV per spin below this order. In that state the Pa–Pa pairs at 6.88 Å that are parallel in this order have a mean cosine of +0.10, and the Pa–Pa pairs at 7.56 Å that are parallel in this order have a mean cosine of −0.98.", "In a classical Monte Carlo (UppASD) the cooled state orders at 0.04 K, against 0.11 K in mean field. That state isn't the collinear order that was calculated. The Curie–Weiss temperature is −0.04 K for these classical spins.", "The remaining notes are on the crystal's structure and ground state.", "The ground state's moments on protactinium are the spins alone, without the orbital moments that spin–orbit coupling brings. The real moments on protactinium, and their order, may be quite different, or they may vanish.", "The magnetic order is undecided, since the lowest states are too close to rank with confidence.", "The gap depends on the order: in r²SCAN+rVV10 and on the same k-points, another state, with opposed spins and no net moment, has a gap that is 0.06 eV wider."]}, "run_times": {"this_property": ["r²SCAN+rVV10 single point, 14 runs (spin-polarised): from 6 s (18 atoms, 24 k-points) to 31 s (36 atoms, 12 k-points) on 16 vCPUs (Intel Xeon), summing to 3.3 min.", "r²SCAN+rVV10 single point, 2 runs (18 atoms, 18 k-points, spin-polarised): 24 to 29 s each on 4 vCPUs (Intel Xeon).", "UppASD, classical Heisenberg Monte Carlo temperature scan with the model's ground state (1 spin and 8 couplings per cell, supercells of some thousands of spins): 24 s on 16 vCPUs (AMD EPYC).", "Together these used 63 vCPU-minutes."]}}